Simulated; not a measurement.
{"formula": "RbNbF6", "space_group": "R-3", "property": "phonon spectrum", "method": {"name": "harmonic phonons by finite displacements in r²SCAN", "program": "The DFT code for the forces and phonopy 4.13 for the interpolation, with our own scripts for the force constants and sums", "known_error": "In our tests of r²SCAN on insulators without moments, the highest optical frequency at Γ, without any longitudinal shift, was typically 1.3% from the measured one (91 crystals) and the entropy at 298 K 1.2% (62), with nine in ten within about 6 and 4%, but one soft polar mode was 30% too low."}, "notes": ["The force constants are from frozen waves at 6 distinct wavevectors, on a superlattice that is at least 13 Å across.", "The LO–TO splitting is from Born charges and ε∞ found by perturbation theory with r²SCAN.", "The optical frequencies at Γ are without the shift of the longitudinal modes.", "The sums over the modes are given whether or not the crystal survives to each temperature, and leave out anharmonicity and thermal expansion.", "An instability between the calculated wavevectors could be missed, as could a weak one to a uniform strain.", "The Debye temperature is that of a Debye spectrum with the same mean frequency, and can lie far from the usual one, which rests on the sound waves.", "The dispersion's lines are in the reciprocal axes of the conventional cell, and run from Γ up to the wave that doubles the primitive cell. A point with * is interpolated, which is least sure for the lowest branches, and can make a real mode imaginary. At ζ = 0 the longitudinal modes have their shift for that direction.", "Wavevectors q are in the reciprocal axes of the conventional cell.", "The remaining notes are on the crystal's structure and ground state.", "The gap of a halide in r²SCAN is typically 25 to 35% too narrow, by our tests."], "structure": {"cell": {"a": 7.621, "c": 7.728}, "sites": [["Rb", "3a", 0, 0, 0], ["Nb", "3b", 0, 0, 0.5], ["F", "18f", 0.0595, 0.2248, 0.6457]], "relaxed_in": "r²SCAN", "starting_structure": "a calculated one, made by putting other elements into a structure from the Materials Project or the Crystallography Open Database and relaxing it with the learned potential PET-OMat"}, "values": {"has_imaginary_modes": false, "highest_frequency_cm-1": 690, "optical_frequencies_at_gamma_cm-1": [76, 76, 78, 78, 88, 88, 140, 144, 144, 206, 206, 241, 263, 276, 276, 560, 560, 594, 594, 594, 669], "highest_longitudinal_frequency_at_gamma_cm-1": 690, "frequencies_at_zone_boundary_cm-1": {"q = (0, 1/2, 1)": [34, 45, 51, 56, 69, 77, 80, 93, 96, 123, 129, 146, 214, 244, 252, 254, 274, 276, 557, 577, 581, 628, 645, 669], "q = (0, 0, 3/2)": [41, 41, 56, 72, 78, 78, 83, 83, 105, 118, 130, 130, 241, 241, 257, 257, 258, 275, 573, 573, 607, 607, 621, 669], "q = (1/2, 0, 1/2)": [47, 52, 54, 63, 66, 72, 79, 93, 97, 126, 139, 151, 205, 227, 255, 263, 268, 279, 556, 564, 586, 597, 669, 687]}, "dispersion_cm-1": {"(ζ, 0, 0)": {"ζ = 0": [0, 0, 0, 76, 76, 78, 88, 88, 98, 140, 144, 144, 206, 234, 241, 263, 276, 276, 560, 560, 594, 594, 669, 685], "ζ = 3/8*": [20, 38, 56, 65, 70, 78, 81, 89, 92, 134, 141, 144, 210, 238, 243, 268, 270, 276, 553, 564, 592, 608, 669, 672], "ζ = 3/4*": [37, 44, 46, 66, 67, 79, 83, 87, 94, 126, 136, 141, 221, 237, 250, 261, 271, 275, 557, 568, 596, 627, 644, 669], "ζ = 9/8*": [33, 40, 40, 72, 74, 78, 82, 85, 94, 128, 134, 139, 225, 235, 252, 262, 269, 276, 559, 566, 604, 627, 639, 669], "ζ = 3/2": [34, 45, 51, 56, 69, 77, 80, 93, 96, 123, 129, 146, 214, 244, 252, 254, 274, 276, 557, 577, 581, 628, 645, 669]}, "(ζ, ζ, 0)": {"ζ = 0": [0, 0, 0, 76, 76, 78, 88, 88, 98, 140, 144, 144, 206, 234, 241, 263, 276, 276, 560, 560, 594, 594, 669, 685], "ζ = 1/6*": [15, 28, 46, 69, 76, 78, 82, 87, 95, 137, 141, 145, 208, 237, 242, 266, 272, 276, 555, 562, 592, 605, 669, 677], "ζ = 1/4*": [23, 40, 61, 64, 69, 80, 82, 85, 92, 133, 137, 145, 210, 239, 244, 267, 270, 276, 553, 565, 589, 613, 667, 670], "ζ = 1/3*": [29, 48, 54, 58, 77, 77, 80, 84, 93, 128, 133, 146, 212, 242, 246, 262, 272, 276, 554, 570, 585, 621, 657, 669], "ζ = 1/2": [34, 45, 51, 56, 69, 77, 80, 93, 96, 123, 129, 146, 214, 244, 252, 254, 274, 276, 557, 577, 581, 628, 645, 669]}, "(0, 0, ζ)": {"ζ = 0": [0, 0, 0, 76, 78, 78, 88, 88, 105, 141, 144, 144, 206, 206, 263, 265, 276, 276, 560, 560, 594, 594, 669, 690], "ζ = 3/8*": [15, 15, 44, 78, 80, 80, 83, 83, 92, 139, 144, 144, 209, 209, 256, 269, 274, 274, 556, 556, 606, 606, 669, 681], "ζ = 3/4": [29, 29, 52, 76, 76, 76, 81, 81, 86, 135, 141, 141, 221, 221, 251, 270, 270, 274, 557, 557, 617, 617, 658, 669], "ζ = 9/8*": [36, 36, 42, 78, 79, 79, 81, 81, 97, 126, 134, 134, 235, 235, 253, 262, 262, 276, 566, 566, 613, 613, 632, 669], "ζ = 3/2": [41, 41, 56, 72, 78, 78, 83, 83, 105, 118, 130, 130, 241, 241, 257, 257, 258, 275, 573, 573, 607, 607, 621, 669]}}, "density_of_states": {"bin_width_cm-1": 40, "percent_of_modes": [4, 22, 12, 12, 0, 8, 17, 0, 0, 0, 0, 0, 0, 4, 8, 5, 7, 1]}, "mean_frequency_cm-1": 258, "mean_frequency_by_element_cm-1": {"Rb": 70, "Nb": 264, "F": 288}, "debye_temperature_of_the_mean_frequency_K": 494, "widest_gap_cm-1": 273, "branch_groups": [{"branches": 9, "range_cm-1": [0, 105], "kinetic_energy_percent": {"F": 52, "Rb": 33, "Nb": 16}}, {"branches": 3, "range_cm-1": [118, 151], "kinetic_energy_percent": {"F": 99}}, {"branches": 6, "range_cm-1": [205, 279], "kinetic_energy_percent": {"F": 88, "Nb": 12}}, {"branches": 6, "range_cm-1": [552, 690], "kinetic_energy_percent": {"F": 85, "Nb": 15}}], "zero_point_energy_meV_per_atom": 47.9, "vibrational_free_energy_meV_per_atom": {"50 K": 47, "100 K": 42, "200 K": 23, "298 K": -6, "600 K": -132, "1000 K": -356}, "vibrational_entropy_J_per_K_mol_atoms": {"50 K": 5.4, "100 K": 12.8, "200 K": 23.8, "298 K": 31.7, "600 K": 47.5, "1000 K": 59.8}, "isochoric_heat_capacity_J_per_K_mol_atoms": {"50 K": 8.1, "100 K": 13.3, "200 K": 18.4, "298 K": 21.0, "600 K": 23.7, "1000 K": 24.5}, "isochoric_specific_heat_at_298_K_J_per_g_K": 0.574, "mean_on_site_force_constant_N_per_m": {"Rb": 28, "Nb": 700, "F": 145}, "rms_displacement_along_one_axis_at_298_K_Å": {"Rb": 0.17, "Nb": 0.141, "F": 0.194}, "rms_displacement_along_one_axis_at_0_K_Å": {"Rb": 0.057, "Nb": 0.045, "F": 0.079}, "rms_displacement_by_axis_at_298_K_Å": {"Rb": {"c": 0.174, "perpendicular to c": 0.168}, "Nb": {"c": 0.151, "perpendicular to c": 0.136}, "F": {"c": 0.212, "perpendicular to c": 0.185}}}, "ground_state": {"method": "r²SCAN", "program": "dft", "energy_above_hull_meV_per_atom": 0, "magnetic_order": "none"}, "notes_on_the_results": {"notes": ["The zone's boundary is listed only where a wave doubles the cell. The softest mode there has 37% of its kinetic energy on Rb, 33% on F and 30% on Nb, and moves the atoms mostly along c."]}, "run_times": {"this_property": ["r²SCAN single point, 43 runs: from 6 s (8 atoms, 128 k-points) to 40 s (16 atoms, 64 k-points) on 4 vCPUs (Intel Xeon), summing to 19 min.", "r²SCAN single point, 16 runs (32 atoms, 32 k-points): 12 to 51 s each on 16 vCPUs (Intel Xeon), summing to 5.1 min.", "r²SCAN DFPT permittivity and Born charges with their ground state (8 atoms, 81 k-points, further k-points of its own for the field's response): 10 s on 4 vCPUs (Intel Xeon 6975P-C).", "phonopy, phonon spectrum and thermal properties from given force constants (8 atoms): 3 s on 4 vCPUs (AMD EPYC).", "phonopy, phonon density of states from given force constants (8 atoms): 2 s on 4 vCPUs (AMD EPYC).", "phonopy, phonon dispersion from given force constants (8 atoms): 2 s on 4 vCPUs (AMD EPYC).", "Together these used 2.6 vCPU-hours."]}}